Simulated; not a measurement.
{"formula": "Sc2Br3Cl", "space_group": "C2/m", "property": "refractive index and optical absorption", "method": {"name": "r²SCAN+rVV10 by independent particles, moved to HSE06's gap, without excitons, local fields, phonons or spin–orbit coupling", "program": "dft", "known_error": "We have no test on magnets, and in our tests on 54 other crystals with direct gaps over 1.2 eV, it missed the refractive index measured below the gap by 3% on average."}, "notes": ["In a magnet one shift for all transitions is crude, and those within an ion's own shell, which colour many such crystals, are missing. Local fields would lower the index and the absorption most for light polarised perpendicular to its layers. In our tests on four layered semiconductors, that index less the one within the layers was 0.2 to 0.6 too high, so a large birefringence may be half the real one, and a small one many times too small or of the wrong sign.", "The onsets share the error of HSE06's gap. We have no test on such magnets, and in our tests on 44 magnetic insulators of 3d metals HSE06 missed the measured gap by 0.7 eV on average.", "Coordinates of k are in the reciprocal axes of the conventional cell.", "The remaining notes are on the crystal's structure and ground state.", "Without a U, the gap in r²SCAN+rVV10 of a compound with moments on an open d shell can be several times too narrow.", "r²SCAN+rVV10 can choose the wrong magnetic order, or give one to a crystal that really has none."], "caution": "Some of these results are doubtful; see the notes after them.", "structure": {"cell": {"a": 15.229, "b": 3.678, "c": 12.675, "beta": 119.17}, "sites": [["Sc", "4i", 0.2468, 0, 0.1049], ["Sc", "4i", 0.2495, 0, 0.6053], ["Br", "4i", 0.133, 0, 0.2252], ["Br", "4i", 0.3925, 0, 0.5346], ["Br", "4i", 0.3923, 0, 0.0415], ["Cl", "4i", 0.1527, 0, 0.7353]], "relaxed_in": "r²SCAN+rVV10", "starting_structure": "a calculated one from the Alexandria database"}, "values": {"refractive_index_at_long_wavelengths": 2.85, "electronic_permittivity": 8.11, "refractive_index_at_589_nm": 2.35, "refractive_index_at_589_nm_by_polarisation": {"along b": 1.9, "perpendicular to the bc plane": 2.09, "along c": 2.95}, "birefringence_at_long_wavelengths": 1.498, "birefringence_at_589_nm": 1.046, "abbe_number": null, "onset_of_direct_absorption_at_1_per_μm_eV": 0.96, "onset_above_band_gap_eV": 0.17, "onset_of_direct_absorption_at_10_per_μm_eV": 1.01, "direct_absorption_at_589_nm_per_μm": 11, "efficiency_of_an_ideal_solar_cell_0.5_μm_thick_by_direct_absorption_percent": 23.8}, "ground_state": {"method": "r²SCAN+rVV10", "program": "dft", "energy_above_hull_meV_per_atom": 15, "magnetic_order": "ferrimagnetic"}, "notes_on_the_results": {"notes": ["Every transition is moved up by 0.41 eV, which makes the least direct gap 0.89 eV, as in HSE06. The band gap in HSE06 is 0.79 eV, and without a phonon or the flip of a spin nothing is absorbed between the two.", "The transition across r²SCAN+rVV10's least direct gap, at the zone-boundary point k = (1, 0, 0), is weak: its Kane energy 2|p|²/m is 0.03 eV, as a mean over polarisations. That is summed over the 2 transitions within about 0.03 eV of the lowest. No transition at that point up to 3.0 eV higher has a mean Kane energy of 1 eV.", "Some polarisation reaches 1 per μm at 0.89 eV, and at 1.46 eV all of them do, a spread of 0.57 eV. The first polarisation lies perpendicular to the ab plane and the last nearly perpendicular to the bc plane, 59° apart. In between, the strongest absorption falls back to 1.2 per μm, at 0.96 eV.", "Up to 8 eV, the mean ε₂, smoothed by 0.1 eV, has peaks of 13 at 1.1 eV, 4.6 at 1.7 eV, 5.9 at 2.6 eV and 6.2 at 7.5 eV.", "Light of 589 nm lies above the direct gap, so the index there is the real part of a complex one, which we haven't tested and which can change fast with the wavelength. The mean index rises by 0.6364 from 656 to 486 nm, for an Abbe number of 2.1, which doesn't count, since the crystal absorbs at or near those wavelengths.", "Sunlight (AM1.5G) offers 54.9 mA/cm² above the band gap of 0.79 eV, of which a film 500 nm thick on a mirror, with no reflection at its front, absorbs 50.8 by direct transitions. With only the radiative loss of a perfect absorber with that gap, a film's efficiency would be 23.8%.", "The remaining notes are on the crystal's structure and ground state.", "Its opposed Sc moments are equal, as in an antiferromagnet, and it counts as ferrimagnetic only because no symmetry relates their sites."]}, "run_times": {"this_property": ["HSE06 single point with band energies (12 atoms, 36 k-points, bands at 6 k-points, spin-polarised): 80 s on 16 vCPUs (Intel Xeon).", "r²SCAN+rVV10 single point with independent-particle optics (12 atoms, 144 k-points, 127 bands, k·p interpolation between the k-points, spin-polarised): 77 s on 16 vCPUs (Intel Xeon).", "r²SCAN+rVV10 single point with independent-particle optics (12 atoms, 144 k-points, 1 k-point for the optics, 36 empty bands, spin-polarised): 56 s on 16 vCPUs (Intel Xeon).", "Together these used 57 vCPU-minutes."]}}